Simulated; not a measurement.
{"formula": "Mg2TeSe", "space_group": "Cm", "property": "lattice thermal conductivity", "of": {"temperature_K": 300}, "method": {"name": "the phonons' Boltzmann equation with three-phonon, four-phonon and isotope scattering, and wave-like tunnelling between branches, on forces from r²SCAN+rVV10", "program": "The DFT code, phono3py 4.13 and FourPhonon 1.3, with our own scripts for the force constants", "known_error": "In our test of r²SCAN near 300 K on 44 crystals that are bonded in three dimensions, it lay typically 13% above single crystals' measured values and 50% above polycrystals', and one in ten was off by a factor of 2."}, "notes": ["Te and Se are ordered here on sites with like surroundings, over which a real sample may mix them at random. The conductivity is the ordered model's. Scattering by disorder is left out, so the disordered alloy's may be several times lower, above all where it mixes unlike masses.", "The conductivity is a mean over directions, for the perfect lattice as it is at 0 K, whether or not that survives to this temperature.", "The force constants were fitted to the forces in 178 randomly displaced supercells, with Born charges found by perturbation theory with r²SCAN.", "The strongest bonds set the cubic forces' share, which says little of a loosely held atom.", "The carriers' medians are weighted by the heat that each mode carries, and that of the free path needn't be the product of the other two. These medians follow whichever modes still carry the heat, so more scattering can raise them.", "Branches are counted from the lowest at each wavevector.", "The phonons' mesh has 1,350 wavevectors, and a listed mode's share of the heat is that of all its equivalent wavevectors together. The modes nearest Γ also stand for the longer waves that the mesh misses, so their shares, and those of the lowest frequencies, depend on the mesh.", "Tunnelling between branches is in the conductivity, and is left out of the shares of the heat and of the medians.", "The grains' walls are taken to scatter every phonon. The values by axis within one grain have the bulk crystal's tunnelling.", "An element's sites are numbered in the order in which the structure lists them.", "Wavevectors q are in the reciprocal axes of the conventional cell.", "The values leave out spin–orbit coupling.", "The remaining notes are on the crystal's structure and ground state.", "The gap in r²SCAN+rVV10 is typically 20 to 30% too narrow, by our tests.", "With spin–orbit coupling a gap in r²SCAN+rVV10 is usually too narrow, so it needn't be nearer the real one than the gap without."], "structure": {"cell": {"a": 14.476, "b": 4.377, "c": 7.567, "beta": 100.3}, "sites": [["Mg", "2a", 0, 0, 0], ["Mg", "2a", 0.2345, 0, 0.7426], ["Mg", "2a", 0.4795, 0, 0.4596], ["Mg", "2a", 0.7451, 0, 0.2121], ["Te", "2a", 0.4294, 0, 0.7971], ["Te", "2a", 0.6741, 0, 0.5307], ["Se", "2a", 0.1814, 0, 0.0488], ["Se", "2a", 0.9257, 0, 0.2862]], "relaxed_in": "r²SCAN+rVV10", "starting_structure": "a calculated one from the Alexandria database"}, "values": {"conductivity_W_per_m_K": 9.4, "conductivity_by_axis_W_per_m_K": {"a": 8.2, "b": 11, "c": 8.9}, "isotopically_pure_conductivity_W_per_m_K": 9.8, "conductivity_in_100_nm_grains_W_per_m_K": 4.8, "conductivity_by_axis_within_one_100_nm_grain_W_per_m_K": {"a": 4.0, "b": 5.9, "c": 4.4}, "frequency_below_which_heat_is_carried_in_100_nm_grains_cm-1": {"50%": 54, "90%": 100}, "percent_of_heat_by_the_lowest_three_branches_in_100_nm_grains": 51, "lattice_thermal_diffusivity_mm2_per_s": 7.2, "isochoric_heat_capacity_MJ_per_m3_K": 1.31, "heat_carriers": {"median_free_path_nm": 91, "median_speed_km_per_s": 2.1, "median_lifetime_ps": 41, "percent_of_heat_capacity_that_carries_half_the_heat": 1.7}, "frequency_below_which_heat_is_carried_cm-1": {"50%": 38, "90%": 84}, "percent_of_heat_by_frequency_cm-1": {"0 to 20": 14, "20 to 40": 38, "40 to 60": 22, "60 to 80": 13, "80 to 100": 7, "100 to 120": 3, "over 120": 3}, "percent_of_heat_by_branch": {"1": 20, "2": 29, "3": 20, "4": 4, "5": 5, "6": 5, "7 to 24": 16}, "modes_that_carry_the_most_heat": [{"branch": 3, "at": "q = (0, 1/15, 0)", "equivalent_wavevectors": 2, "frequency_cm-1": 22, "speed_km_per_s": 4.3, "lifetime_ps": 220, "percent_of_heat": 2.2}, {"branch": 3, "at": "q = (1/5, 1/15, 0)", "equivalent_wavevectors": 4, "frequency_cm-1": 29, "speed_km_per_s": 4.1, "lifetime_ps": 130, "percent_of_heat": 1.9}, {"branch": 3, "at": "q = (0, 1/15, 1/9)", "equivalent_wavevectors": 4, "frequency_cm-1": 32, "speed_km_per_s": 4.4, "lifetime_ps": 110, "percent_of_heat": 1.9}, {"branch": 3, "at": "q = (1/5, 0, 0)", "equivalent_wavevectors": 2, "frequency_cm-1": 22, "speed_km_per_s": 4.5, "lifetime_ps": 190, "percent_of_heat": 1.9}, {"branch": 2, "at": "q = (0, 1/15, 0)", "equivalent_wavevectors": 2, "frequency_cm-1": 13, "speed_km_per_s": 2.5, "lifetime_ps": 480, "percent_of_heat": 1.7}, {"branch": 3, "at": "q = (0, 0, 1/9)", "equivalent_wavevectors": 2, "frequency_cm-1": 21, "speed_km_per_s": 4.3, "lifetime_ps": 150, "percent_of_heat": 1.5}, {"branch": 3, "at": "q = (1/5, 0, −1/9)", "equivalent_wavevectors": 2, "frequency_cm-1": 28, "speed_km_per_s": 4.5, "lifetime_ps": 130, "percent_of_heat": 1.3}, {"branch": 2, "at": "q = (0, 1/15, 1/9)", "equivalent_wavevectors": 4, "frequency_cm-1": 17, "speed_km_per_s": 3.0, "lifetime_ps": 160, "percent_of_heat": 1.3}], "heat_capacity_weighted_anharmonic_linewidth_percent_of_frequency": 0.75, "cubic_forces_at_classical_thermal_displacements_percent_of_harmonic": 22, "four_phonon_percent_of_heat_carrying_phonons_scattering": 15, "tunnelling_percent_of_conductivity": 1}, "ground_state": {"method": "r²SCAN+rVV10", "program": "dft", "energy_above_hull_meV_per_atom": 26, "magnetic_order": "none"}, "notes_on_the_results": {"notes": ["The conductivity would be 19% higher without four-phonon scattering, and 2% lower in the relaxation-time approximation.", "Our own correction for the longest sound waves, which phono3py's mesh samples poorly, gives 10% of the conductivity.", "By the fitted force constants, the lowest optical mode at Γ is 44 cm⁻¹, moving the atoms mostly along b, with 75% of its kinetic energy on Te (43% on Te2 and 32% on Te1) and 16% on Mg; and the lowest mode of the waves that double the cell, at the zone-boundary point q = (1, 0, 0), is 33 cm⁻¹, moving the atoms mostly along c, with 59% of its kinetic energy on Te (31% on Te1 and 28% on Te2), 22% on Se (12% on Se2) and 18% on Mg. Under 40 cm⁻¹ the fit can be off by tens of cm⁻¹, and can hide a weak instability.", "A separate calculation of its harmonic spectrum, by frozen waves, found no imaginary mode at its own wavevectors."]}, "run_times": {"this_property": ["Drawing of randomly displaced supercells: 1 s on 4 vCPUs (AMD EPYC).", "r²SCAN+rVV10 single point, 162 runs: from 8 s (40 atoms, 4 k-points) to 32 s (40 atoms, 8 k-points) on 16 vCPUs (AMD EPYC), summing to 38 min.", "r²SCAN+rVV10 single point, 20 runs (24 atoms): from 15 s (8 k-points) to 39 s (2×2×2 k-mesh) on 4 vCPUs (AMD EPYC), summing to 7.1 min.", "r²SCAN DFPT permittivity and Born charges with their ground state (8 atoms, 72 k-points, further k-points of its own for the field's response): 25 s on 16 vCPUs (AMD EPYC).", "phono3py and FourPhonon, phonon Boltzmann transport with three-phonon scattering and randomly sampled four-phonon processes, after a fit of force constants to given forces (8 atoms, 1,350 three-phonon q-points): 5.8 min on 16 vCPUs (AMD EPYC).", "Together these used 12 vCPU-hours."]}}